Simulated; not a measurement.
{"formula": "WCrP2", "space_group": "Pmc2_1", "property": "magnetocrystalline anisotropy and orbital moments", "method": {"name": "r²SCAN with spin–orbit coupling, in the projected form, by second variation, summed by tetrahedra, without the spins' canting", "program": "dft", "known_error": "On 20 ferromagnetic metals in our tests, given their measured structures and orders, it had the measured easy direction for 16 and the anisotropy constant within a factor of two for 10, but another order can reverse its sign. r²SCAN has no unique form for spins that can tilt. On 60 random magnets with small cells, in the DFT code but with smearing, older PAW data and coarser k-meshes, the spin–orbit part in its multicollinear form, which we trust less, differed from the projected form's by a median of 21%, and had the other sign for 6."}, "notes": ["With so heavy an element, second variation can be a third off a self-consistent result.", "The anisotropy is for 0 K, and includes the dipolar energy. We haven't tested the orbital moments against measurements.", "An element's sites are numbered as they come in the structure.", "The remaining notes are on the crystal's structure and ground state.", "r²SCAN puts the magnetic metals Cr, Fe and Co too low in energy beside many of their compounds, so one that has been made can seem unstable, most of all where that element is among its competing phases.", "r²SCAN can give a metal moments that are too large, or that the real one lacks, and can choose the wrong order."], "caution": "The crystal's structure or ground state is in some doubt; see the notes after the results.", "values": {"anisotropy_constant_MJ_per_m3": 1.62, "anisotropy_energy_meV_per_magnetic_atom": 0.55, "easy_axis": "a", "hard_axis": "c", "direction_is_clear_of_the_k_point_error": true, "orbital_moments_μB": {"spins along a": {"Cr": 0.044}, "spins along b": {"Cr": 0.019}}}, "structure": {"cell": {"a": 3.215, "b": 6.143, "c": 5.561}, "sites": [["W", "2a", 0, 0.0537, 0], ["Cr", "2b", 0.5, 0.44, 0.0129], ["P", "2a", 0, 0.3263, 0.3175], ["P", "2b", 0.5, 0.1964, 0.6926]], "relaxed_in": "r²SCAN", "starting_structure": "a calculated one from the Materials Project"}, "ground_state": {"method": "r²SCAN", "program": "dft", "energy_above_hull_meV_per_atom": 78, "magnetic_order": "antiferromagnetic"}, "notes_on_the_results": {"notes": ["In the calculated order, spins are parallel out to 2.88 Å, and opposed in all of the Cr–Cr pairs at 3.21 Å and in all at 4.31 Å. The real crystal's pattern can be another.", "Spin–orbit coupling is added to the collinear state by second variation. In r²SCAN the spin moments within atomic spheres are Cr ±1.84, P2 ±0.05 μB.", "The easiest direction is a. Spins along b cost 0.55 meV per magnetic atom more, and along c, the hardest, 1.41. The barrier between the first two is K = 1.62 MJ/m³, to within about 0.17 from the k-points and how they are summed.", "In meV per magnetic atom, the energy along b less that along a is made of +0.46 from spin–orbit coupling in second variation with smearing, +0.12 from removing the smearing and −0.02 from the dipolar fields between the atoms (without a sample's shape). Half the change in each element's spin–orbit energy is W +0.46, Cr +0.06, P +0.00. That splits what two elements cause together equally between them, and would add up to the first part if second order were exact.", "Orbital moments are means over a site's atoms, projected on orthogonalised (Löwdin) atomic orbitals, in second variation, and positive where parallel to the atom's spin.", "The dipolar part is summed over the spin density of the run without spin–orbit coupling. It leaves out each atom's field on itself, taking an atom to be all the points that lie nearest to it.", "In its projected form, r²SCAN sees the spin density only along the direction that is being tested, so a tilt of the spins away from that direction has no exchange field. Symmetry lets the spins cant when they lie along some of these directions. The projected form leaves out the energy of that canting, which can exceed the whole anisotropy, and reverse its sign.", "The finest k-mesh has 5,832 points. The directions' energies are summed on it by tetrahedra, which have no smearing but converge more slowly with the k-mesh. The density, the spin and orbital moments and the elements' shares have a Gaussian smearing of 0.1 eV. The PAW data and the cutoff, of 528 eV, are the defaults of the DFT code.", "The remaining notes are on the crystal's structure and ground state.", "The crystal lies 78 meV per atom above another structure of this formula, one from our own calculations in space group P6_3/mmc.", "Against the structure on which the magnetic orders were first compared, the lowest one's relaxation strains the crystal by up to 1.9% and shifts atoms by up to 0.05 Å."]}, "run_times": {"this_property": ["r²SCAN single point (16 atoms, 216 k-points, spin-polarised): 56 s on 8 vCPUs (Intel Xeon).", "NumPy and SciPy, dipolar sum over the spin density: 9 s on 8 vCPUs (Intel Xeon).", "r²SCAN single point with force-theorem magnetic anisotropy, continued from the converged state, 2 runs (16 atoms, 216 k-points, spin-polarised): 13 min (1,728-point k-mesh for the non-self-consistent bands) and 17 min (5,832-point k-mesh for the non-self-consistent bands) on 8 vCPUs (Intel Xeon).", "Together these used 4.1 vCPU-hours."]}}